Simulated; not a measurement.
{"formula": "Ba2AlUO6", "space_group": "Fm-3m", "property": "magnetic ground state among collinear orders", "method": {"name": "r²SCAN+U (U = 1 eV on uranium)", "program": "dft", "known_error": "On oxides and halides of Ce and uranium we have tested it on only two measured magnets, which are too few to give its error."}, "notes": ["The moments are spins alone, and a site's is that within a sphere whose radius is about 0.4 of its atom's shortest bond.", "The values with spin–orbit coupling rest on a further run, with no atom moved and the spins started along c. All the others leave it out. A small change in an actinide's spin doesn't show that the coupling matters little.", "The moments on uranium are the spins alone, without the orbital moment, which opposes the spin and is usually as large or larger. The real moments on uranium, and their order, may be quite different, or they may vanish.", "In our tests on UO₂, CeO₂ and CeF₃, the gap in r²SCAN+U was about 1 to 3 eV too narrow (against the measured gaps in Chen and Kaltsoyannis, J. Phys. Chem. C 126, 11426, 2022; Lukens et al., Chemical Science, 2023; and Itoh et al., Journal of Luminescence, 2009).", "With spin–orbit coupling a gap in r²SCAN+U is usually too narrow, so it needn't be nearer the real one than the gap without."], "caution": "Some of these results are doubtful; see the notes after them.", "structure": {"cell": {"a": 8.235}, "sites": [["Ba", "8c", 0.25, 0.25, 0.25], ["Al", "4a", 0, 0, 0], ["U", "4b", 0.5, 0.5, 0.5], ["O", "24e", 0.2378, 0, 0]], "relaxed_in": "r²SCAN+U (U = 1 eV on uranium)", "starting_structure": "a calculated one from the Alexandria database"}, "values": {"magnetic_order": "antiferromagnetic", "kind_of_order_is_decided_in_this_method": true, "net_moment_μB_per_formula_unit": 0.0, "site_moments_μB": {"U": [0.89, -0.89]}, "with_spin_orbit": {"sizes_of_spin_moments_μB": {"U": 0.83}}, "without_it_on_the_same_k_points": {"sizes_of_spin_moments_μB": {"U": 0.89}}, "list_of_orders": [{"order": "the ground state's order (spins opposed in half of the U–U pairs at 5.82 Å)", "energy_meV_per_magnetic_atom": -0.4}, {"order": "spins opposed in 2/3 of the U–U pairs at 5.82 Å", "energy_meV_per_magnetic_atom": -0.2}, {"order": "parallel spins", "energy_meV_per_magnetic_atom": 0}, {"order": "no moments", "energy_meV_per_magnetic_atom": 866}]}, "ground_state": {"method": "r²SCAN+U", "program": "dft", "energy_above_hull_meV_per_atom": 0}, "notes_on_the_results": {"notes": ["By their coarse meshes of k-points, the list's energies can be several meV off.", "The lowest orders that were compared lie within 1 meV per magnetic atom of each other, so in this method the crystal would order only below about 10 K, if at all, unless other pairs of spins couple more strongly.", "Spins are opposed in half of the U–U pairs at 5.82 Å and in all at 8.23 Å. The spins form alternating (111) layers, 4.8 Å apart.", "This is the lowest state found from four collinear starts. The list's distances and energies, per U, are from rougher runs with fewer k-points, on the structure relaxed from parallel spins. With the full k-points, and relaxed only where that promised a gain, this state lies 0.5 meV per U below parallel spins. Relaxing this order promised next to no gain, so its structure is the one to which the parallel start relaxed. In the list, the state at +866 is a metal.", "The electrons with a U may settle in several states, and this is the lowest that a search found in this cell."]}}